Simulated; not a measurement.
{"formula": "LiTlI4", "space_group": "I-4", "property": "band gap", "method": {"name": "HSE06, without phonons or spin–orbit coupling, but for the values that name the coupling", "program": "dft", "known_error": "In our tests on ten halides of Tl or Pb, HSE06 without spin–orbit coupling missed the measured gap by 0.3 eV on average, either way."}, "notes": ["The change that spin–orbit coupling makes to the gap is from HSE06 made self-consistent with it.", "Coordinates of k are in the reciprocal axes of the conventional cell."], "values": {"band_gap_eV": 2.07, "gap_type": "indirect", "valence_top_at": "Γ", "conduction_bottom_at": "zone-boundary point k = (0, 0, 1)", "least_direct_gap_eV": 2.14, "least_direct_gap_at": "Γ", "band_gap_with_spin_orbit_eV": 1.79, "least_direct_gap_with_spin_orbit_eV": 1.83}, "structure": {"cell": {"a": 6.266, "c": 12.185}, "sites": [["Li", "2a", 0, 0, 0], ["Tl", "2c", 0, 0.5, 0.25], ["I", "8g", 0.2498, 0.2273, 0.381]], "relaxed_in": "r²SCAN+rVV10", "starting_structure": "a calculated one from the Alexandria database"}, "ground_state": {"method": "r²SCAN+rVV10", "program": "dft", "energy_above_hull_meV_per_atom": 49, "band_gap_eV": 1.49, "band_gap_with_spin_orbit_eV": 1.25, "magnetic_order": "none"}, "run_times": {"this_property": ["HSE06 single point with band energies, 2 runs (6 atoms): 10 s (16 k-points, bands at 1 k-point) and 20 s (75 k-points, bands at 6 k-points) on 16 vCPUs.", "HSE06+SOC single point with band energies (6 atoms, 16 k-points, bands at 1 k-point): 36 s on 16 vCPUs (Intel Xeon).", "Together these used 18 vCPU-minutes."]}}